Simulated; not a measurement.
{"formula": "CaTi4O8", "space_group": "P-1", "property": "band gap and magnetic moments under pressure", "method": {"name": "r²SCAN+U (U = 1.4 eV on Ti), from cells of slightly less and more volume with the shape and atoms relaxed, at 0 K", "program": "dft", "known_error": "In our tests of r²SCAN on nine mostly stiff crystals without moments, the gap's dE/d ln V was on average 1.0 eV from the measured one and its dE/dP 7 meV per GPa, though a soft crystal's error per GPa can be many times that, and those tests say nothing of a magnet's slopes."}, "notes": ["The remaining notes are on the crystal's structure and ground state.", "r²SCAN+U can choose the wrong magnetic order, or give one to a crystal that really has none.", "A U can give moments to a compound with one d electron that really has none, as it does the metal SrVO₃, and VO₂, whose ions really pair.", "With a U, an order of the d orbitals can distort a crystal far more than it really does."], "values": {"gap_slope_with_pressure_meV_per_GPa": -34.7, "gap_slope_with_log_volume_eV": 2.79, "least_direct_gap_slope_with_log_volume_eV": 2.41, "log_moment_slope_with_log_volume": 0.23, "hydrostatic_bulk_modulus_GPa": 80.6}, "structure": {"cell": {"a": 5.997, "b": 6.018, "c": 6.263, "alpha": 61.53, "beta": 77.96, "gamma": 60.61}, "sites": [["Ca", "1a", 0, 0, 0], ["Ti", "2i", 0.0105, 0.7138, 0.5636], ["Ti", "2i", 0.4983, 0.2478, 0.5059], ["O", "2i", 0.1543, 0.3153, 0.695], ["O", "2i", 0.1563, 0.8399, 0.6918], ["O", "2i", 0.303, 0.6902, 0.3324], ["O", "2i", 0.32, 0.1929, 0.3149]], "relaxed_in": "r²SCAN+U (U = 1.4 eV on Ti)", "starting_structure": "a calculated one from the Alexandria database"}, "ground_state": {"method": "r²SCAN+U", "program": "dft", "energy_above_hull_meV_per_atom": 76, "band_gap_eV": 0.86, "magnetic_order": "antiferromagnetic"}, "notes_on_the_results": {"notes": ["With 2% less and more volume (steps of 0.02 in ln V), and the shape and atoms relaxed, in the same magnetic order, the pressure changes by +1.69 and −1.54 GPa, which is a bulk modulus of 80.6 GPa. Each 1% of volume changes a by 0.18%, b by 0.16% and c by 0.52%, and the angles too.", "The r²SCAN+U gap changes by −57 meV when squeezed and by +55 meV when stretched, so dE/d ln V is 2.79 eV and dE/dP is −34.7 meV per GPa.", "The least direct gap changes by −49 meV when squeezed and by +48 meV when stretched, so its dE/d ln V is 2.41 eV and its dE/dP is −29.9 meV per GPa.", "The integral of the spin density's size, which is 0.16 μB per atom, changes by −0.48% when squeezed and by +0.44% when stretched, so d ln m/d ln V is 0.23.", "The remaining notes are on the crystal's structure and ground state.", "The crystal's relaxation began in space group C2/m with 13 atoms in the primitive cell, and didn't keep that symmetry.", "Against the structure on which the magnetic orders were first compared, the lowest one's relaxation shifts atoms by up to 0.07 Å."]}, "run_times": {"this_property": ["r²SCAN+U relaxation in a fixed cell, 9 runs (26 atoms, 108 k-points, spin-polarised): from 2.8 min (4 steps) to 8.1 min (6 steps) on 16 vCPUs (AMD EPYC), summing to 42 min.", "r²SCAN+U single point, 3 runs (13 atoms, spin-polarised): from 29 s (216 k-points) to 70 s (252 k-points) on 16 vCPUs, summing to 2.2 min.", "r²SCAN+U single point with band energies, 3 runs (13 atoms, bands at 119 k-points, spin-polarised): from 45 s (216 k-points) to 56 s (6×6×6 k-mesh) on 16 vCPUs (AMD EPYC), summing to 2.5 min.", "Together these used 12 vCPU-hours."]}}